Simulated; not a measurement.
{"formula": "Bi1.25Ir0.75Te3", "space_group": "R-3m", "property": "random alloy", "of": {"alloy": "(Bi1-xIrx)2Te3", "x": 0.375}, "method": {"name": "r²SCAN+rVV10 on a special quasirandom cell of 60 atoms, at 0 K and without the entropy of mixing; the gap is HSE06's without spin–orbit coupling, from that cell's highest filled level to its lowest empty one", "program": "The DFT code, and icet 4.0 for the arrangement", "known_error": "In our tests on nine compounds of Pd, Pt or Ir without moments, none an oxide, fluoride or chloride, HSE06 missed the measured gap by 0.3 eV on average, either way."}, "notes": ["The gap is that of one small arrangement, whose outermost levels may lie on a few atoms, so it can differ in a larger cell.", "Spin–orbit coupling is left out, which may narrow the gap.", "The distances are means over each shared site's 6 nearest atoms.", "The formation energy is relative to rhombohedral Bi, fcc Ir and trigonal Te."], "caution": "Some of these results are doubtful; see the notes after them.", "structure": {"cell": {"a": 4.192, "c": 30.365}, "sites": [[{"Bi": 0.625, "Ir": 0.375}, "6c", 0, 0, 0.3957], ["Te", "3a", 0, 0, 0], ["Te", "6c", 0, 0, 0.2205]], "relaxed_in": "r²SCAN+rVV10", "starting_structure": "one between the relaxed Bi2Te3 and Ir2Te3, both begun in the structure of Bi2Te3, which is a measured one from the Crystallography Open Database"}, "values": {"band_gap_eV": 0.6, "mixing_energy_meV_per_atom": 17.9, "interaction_parameter_eV_per_shared_site": 0.191, "formation_energy_eV_per_atom": -0.174, "net_spin_moment_μB_per_atom": 0.0, "density_g_per_cm3": 8.5, "volume_Å3_per_atom": 30.81, "volume_above_vegards_law_percent": 2.4, "mean_nearest_neighbour_distances_Å": {"Bi–Te": 3.15, "Ir–Te": 2.72}}, "ground_state": {"method": "r²SCAN+rVV10", "program": "dft", "energy_above_hull_meV_per_atom": 123}, "notes_on_the_results": {"notes": ["Among measured and predicted phases the hull is of another form of Bi2Te3 (R-3m), IrTe2 (C2/m) and BiIrTe (P2_13), and lies 105 meV per atom below the end members in this structure, from which the mixing energy is taken.", "Neither end member was found to have moments, and the cell was started with parallel spins on Ir. Another cell, which was started without spin, gave a mixing energy of 17.9 meV per atom, at x = 0.375. No other start was tried, so a lower state may exist.", "The cell ended with next to no moment.", "The structure is the supercell's average, in Bi2Te3's symmetry, and the atoms lie up to 0.64 Å from its sites. A learned potential took the relaxation's first steps, and DFT finished it."]}, "run_times": {"this_property": ["r²SCAN+rVV10 single point, 3 runs (5 atoms): from 4 s (100 k-points) to 9 s (64 k-points, spin-polarised) on 4 vCPUs, summing to 18 s.", "r²SCAN+rVV10 relaxation, 4 runs (5 atoms): from 3 s (64 k-points, 2 steps) to 19 s (338 k-points, 6 steps) on 4 vCPUs, summing to 34 s.", "r²SCAN+rVV10 single point with band energies, 2 runs (5 atoms, 144 k-points): 6 s (bands at 23 k-points) and 8 s (bands at 94 k-points) on 4 vCPUs (AMD EPYC).", "r²SCAN+rVV10+SOC single point with band energies (5 atoms, 100 k-points, bands at 6 k-points): 7 s on 4 vCPUs (AMD EPYC).", "r²SCAN+rVV10+SOC single point with band energies (5 atoms, 100 k-points, with a search for the band edges over many further k-points): 13 s on 16 vCPUs (AMD EPYC).", "The learned potential PET-MAD, first guess at the structure, which DFT may not use (5 atoms): 10 s on 4 vCPUs (Intel Xeon).", "r²SCAN+rVV10 single point, 10 runs: from 6 s (5 atoms, 392 k-points, light settings) to 25 s (5 atoms, 338 k-points, spin-polarised, light settings) on 4 vCPUs (Intel Xeon), summing to 2.2 min.", "r²SCAN+rVV10 single point, 4 runs: from 9 s (10 atoms, 196 k-points, spin-polarised, light settings) to 5.2 min (60 atoms, 4×4×4 k-mesh) on 16 vCPUs (Intel Xeon), summing to 8.7 min.", "r²SCAN+rVV10 relaxation, 6 runs: from 13 s (5 atoms, 800 k-points, 7 steps) to 12 min (60 atoms, 3×3×3 k-mesh, spin-polarised, 5 steps) on 16 vCPUs (Intel Xeon), summing to 31 min.", "r²SCAN+rVV10 relaxation, 5 runs (5 atoms): from 9 s (121 k-points, 7 steps) to 50 s (100 k-points, spin-polarised, 7 steps) on 4 vCPUs (Intel Xeon), summing to 2.3 min.", "r²SCAN+rVV10 single point with band energies, 4 runs: from 11 s (5 atoms, 400 k-points, bands at 276 k-points) to 16 min (60 atoms, 3×3×3 k-mesh, bands at 67 k-points) on 16 vCPUs (Intel Xeon), summing to 38 min.", "The learned potential PET-OMat, relaxations of the shaken end members, with the choice of their supercell (60 atoms): 25 s on 4 vCPUs (Intel Xeon).", "icet and the learned potential PET-OMat, search for a special quasirandom structure, and its relaxation to start DFT from (60 atoms): 35 s on 4 vCPUs (Intel Xeon).", "r²SCAN+rVV10 relaxation, unconverged, 2 runs (60 atoms, 3×3×3 k-mesh, 6 steps): 12 min and 27 min (spin-polarised) on 16 vCPUs (Intel Xeon).", "HSE06 single point with band energies, 2 runs (60 atoms, 4 k-points): 9.0 min (bands at 3 k-points) and 19 min (bands at 7 k-points) on 32 vCPUs (Intel Xeon).", "HSE06 single point (60 atoms, 4 k-points): 3.7 min on 32 vCPUs (Intel Xeon).", "Together these used 48 vCPU-hours.", "Of these, the runs added for a random alloy's supercell (methods run: r²SCAN+rVV10, a learned potential, HSE06) used 48 vCPU-hours.", "A calculation may also rest on runs that weren't added for it.", "Its runs, timed or not, include those on its pure end members."]}}